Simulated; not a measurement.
{"formula": "AgCu2TaSe4", "space_group": "P-42m", "property": "point defect", "of": {"defect": "Ta vacancy"}, "method": {"name": "DD-RSH-CAM supercell at one k-point, with the atoms held where r²SCAN+rVV10 left them after a search in PBEsol, and corrected for its size", "program": "VASP 6.6.1, with our DFT code for the band gap and the permittivities, and pydefect 0.10.1 for the correction"}, "notes": ["Charges from +1 to −5 were calculated, in a supercell of 48 atoms whose images lie 10.0 Å apart. There, at one mean-value k-point, away from Γ, VASP relaxed 42 defect structures with PBEsol, and then, with r²SCAN+rVV10, the best at each charge that the defect held. A relaxation stops, often at its first step in the second functional, once it is predicted to gain under 4 meV more in the first or 8 meV in the second, and that gain is counted. One that runs out of steps may have up to 50 meV left. The size correction (after Kumagai and Oba) uses a static permittivity of 6.1 to 6.7 by axis.", "At a charge of −3 or above, the vacancy's holes can bond the anions around it in many ways. So further starting structures brought those anions together, or moved one towards the empty site. The most promising new structures, if any, were also relaxed in r²SCAN+rVV10, and count where it finds them clearly lower. A still lower one isn't ruled out.", "Only the nearest neighbours are listed, so longer bonds may be left out.", "The remaining notes are on the crystal's structure and ground state.", "r²SCAN+rVV10 puts Cu's and Ag's filled d levels too high, so such a compound's gap is typically 0.6 to 1.1 eV too narrow, and can close."], "caution": "Some of these results are doubtful; see the notes after them.", "values": {"host_band_gap_eV": 2.81, "stable_charges": [0, -2, -3], "further_charges_may_be_stable": true, "transition_levels": [{"charges": "0/-2", "above_valence_band_eV": 1.61, "below_conduction_band_eV": 1.2}, {"charges": "-2/-3", "above_valence_band_eV": 2.22, "below_conduction_band_eV": 0.59}]}, "structure": {"cell": {"a": 5.651, "c": 6.056}, "sites": [["Ag", "1a", 0, 0, 0], ["Cu", "2f", 0.5, 0, 0.5], ["Ta", "1c", 0, 0, 0.5], ["Se", "4n", 0.2555, 0.2555, 0.2748]], "relaxed_in": "r²SCAN+rVV10", "starting_structure": "a calculated one, made by putting other elements into a structure from the Materials Project or the Crystallography Open Database and relaxing it with the learned potential PET-OMat"}, "ground_state": {"method": "r²SCAN+rVV10", "program": "our DFT code", "energy_above_hull_meV_per_atom": 0, "magnetic_order": "none"}, "notes_on_the_results": {"notes": ["VASP then ran DD-RSH-CAM on seven of the defect's structures and on the perfect cell, with the atoms held. Those are the states that were stable in r²SCAN or might become so, and the hybrid hasn't tested any other charge. The valence-band top is the perfect cell's highest level, moved by r²SCAN's step from its k-point to the true top, and the gap of 2.8 eV is DD-RSH-CAM's by our DFT code. These values leave out spin–orbit coupling, which narrows the ground state's gap by 0.03 eV. DD-RSH-CAM's share of exact exchange falls from 100% at short range to 16% at long range, which is the inverse of the crystal's electronic permittivity, and is half way between at 0.4 Å. Where a band edge is made of d levels whose shell isn't full, DD-RSH-CAM's gap can be far too wide: by 1 to 3 eV in the monoxides from MnO to NiO (Liu et al., 2020, J. Phys.: Condens. Matter 32, 015502). In our tests it is 0.7 eV too wide in TiO₂, whose shell is empty, and in LiCoO₂, whose cobalt has no moment, it is 6.5 eV where HSE06 gives 4.2. In our tests DD-RSH-CAM gives Cu₂O its measured gap, but makes those of CuCl, CuBr and CuI 0.5 to 0.8 eV too wide.", "As the Fermi level rises through the gap, the defect's charge goes from 0 to −2, then −3. (0/−2) lies 1.61 eV above the valence-band top and 1.20 eV below the conduction-band bottom. It takes more than one electron at once (negative U), and there the charge −1 lies 0.31 eV higher. (−2/−3) lies 2.22 eV above the valence-band top and 0.59 eV below the conduction-band bottom. No positive state was found to be stable in the gap.", "Counting from the valence-band top, the study from r²SCAN+rVV10's energies, in HSE06's gap of 2.3 eV, has (+1/0) at 0.20 eV; (0/−1) at 0.92 eV; (−1/−2) at 1.49 eV; (−2/−3) at 2.09 eV. That puts (+1/0) 2.11 eV, (0/−1) 1.39 eV, (−1/−2) 0.82 eV and (−2/−3) 0.22 eV below HSE06's conduction-band bottom.", "At a charge of −3, its 4 nearest Se (at first 2.46 Å away) move by up to 0.7 Å outwards and 0.9 Å inwards, and its 4 nearest Cu (at first 2.83 Å away) move about 0.15 Å inwards, and two Se have formed a bond of 2.52 Å. At a charge of −2, with one unpaired electron and 64% of the atoms' spin on two Se, its 4 nearest Se (at first 2.46 Å away) move by up to 0.6 Å outwards and 0.9 Å inwards, and its 4 nearest Cu (at first 2.83 Å away) move about 0.1 Å inwards, and two Se have formed a bond of 2.53 Å. At a charge of 0, with one unpaired electron and 83% of the atoms' spin on two Cu and one Se, one Se atom nearby moves 1.0 Å towards the site, and then has 2 Cu at 2.39 Å, 1 Se at 2.45 Å and 1 Ag at 2.63 Å, while one other Se atom moves 1.0 Å towards the site.", "At a charge of 0, DD-RSH-CAM leaves a force of 1.1 eV/Å, net of any in the perfect cell, on an atom, so that state might gain up to some tenths of an eV by relaxing.", "The study in r²SCAN has these doubts, which the hybrid hasn't tested. With the Fermi level at the conduction-band bottom, Cu on Ta's site and a distant vacancy of Cu together cost 1.5 eV less, so there this vacancy may turn into such a pair."], "on_the_method": {"known_error": "This sort of defect wasn't checked systematically, but donors' levels deeper than 0.1 eV were 0.4 eV from measured ones on average, and anion vacancies' 0.2 eV."}}, "run_times": {"this_property": ["Our DFT code, r²SCAN DFPT permittivity and Born charges with their ground state (8 atoms, 5×5×5 k-mesh, further k-points of its own for the field's response): 80 s on 4 vCPUs (Intel Xeon Platinum 8259CL).", "Our DFT code, RPA@r²SCAN dielectric matrix at one q-point with its ground state (8 atoms, 2 k-points, 807 empty bands, 150 eV screening cutoff): 18 s on 16 vCPUs (Intel Xeon).", "Our DFT code, DD-RSH-CAM single point (8 atoms, 54 k-points): 70 s on 16 vCPUs (Intel Xeon).", "Our DFT code, DD-RSH-CAM's screened stand-in single point with band energies (8 atoms, 54 k-points, bands at 8 k-points): 2.2 min on 16 vCPUs (Intel Xeon).", "Our DFT code, r²SCAN single point, 2 runs (8 atoms): 6 s (48 k-points) and 15 s (192 k-points) on 4 vCPUs (AMD EPYC).", "Our DFT code, r²SCAN single point with band energies, 2 runs (8 atoms, 48 k-points): 6 s (bands at 13 k-points) and 16 s (bands at 41 k-points) on 4 vCPUs (AMD EPYC).", "Our DFT code, HSE06 single point with band energies (8 atoms, 54 k-points, bands at 8 k-points): 92 s on 16 vCPUs (Intel Xeon).", "Our DFT code, r²SCAN single point with band energies (8 atoms, 5×5×5 k-mesh, bands at 4 k-points): 7 s on 4 vCPUs (AMD EPYC).", "Our DFT code, r²SCAN DFPT Γ-point phonons, permittivity and Born charges with their ground state (8 atoms, 5×5×5 k-mesh, further k-points of its own for the field's response): 52 s on 16 vCPUs (Intel Xeon).", "pydefect, finite-size charge corrections, 62 runs: 2 to 4 s each on 4 vCPUs, summing to 3.3 min.", "Its runs, timed or not, include those on the perfect crystal, and the semilocal search for the defect's structures."]}}